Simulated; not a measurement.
{"formula": "SrBiF5", "space_group": "Pbcm", "property": "orbital make-up of the electronic states", "method": {"name": "r²SCAN, with Löwdin's projections of the states", "program": "our DFT code", "known_error": "In our tests on 61 crystals, our DFT code and VASP agreed within 0.05 eV on a centre and 1 point on a share nine times in ten, but another choice of orbitals often changes a share by 10 to 60% of itself, and typically moves a centre by 0.1 eV, or by 0.3 for an early metal's d and 0.7 for a metal's p."}, "notes": ["Our DFT code projects the states on free atoms' orbitals, made orthogonal by Löwdin's method, and our own script averages over energy, so counts and shares are approximate.", "A shell's centre is the mean energy of the middle 80% of its filled states, over all its element's atoms, and its marks are the means around their 10% and 90% points. Its count includes its share of the bonds, so a formally empty shell has one too.", "What a shell has below the lowest energy that is counted, as in the 2s bands of N, O and F, is left out, so its count can be short.", "Energies are from the valence-band top, and states are counted down to −12 eV, or −17 for Bi 6s. A shell may have gaps between its marks, so its centre is a mean and needn't be a level. Weight in a distant band can pull a mark far out, and the centre too.", "The shares of the highest filled and the lowest empty state are means over any states that are degenerate with them. Those within 0.3 eV can differ, since a flatter band nearby can outweigh that state.", "The rest of the states lies in shells that aren't named, such as most elements' outer s, or in no orbital, as between the atoms. Most metals' empty p shells aren't projected on, so their neighbours' counts and shares take in part of that weight.", "The empty d shell of Sr is projected on for the shares, and not for the counts.", "The d shell of Sr is wide enough to take in part of the neighbours' states, so its weight in the filled states can be too high.", "These states are calculated without spin–orbit coupling, which would split Bi 6p.", "The remaining notes are on the crystal's structure and ground state.", "Without spin–orbit coupling, the gap in r²SCAN of a compound of Pb, Bi or Po can be far wider than the real one, as it is in PbTe and Bi₂Te₃.", "With spin–orbit coupling a gap in r²SCAN is usually too narrow, so it needn't be nearer the real one than the gap without."], "values": {"filled_shells": {"Bi 6s": {"electrons_per_atom": 1.8, "centre_eV": -6.55, "lower_mark_eV": -8.1, "upper_mark_eV": -0.1}, "Bi 6p": {"electrons_per_atom": 1.0, "centre_eV": -2.81, "lower_mark_eV": -3.5, "upper_mark_eV": -0.5}, "F 2p": {"electrons_per_atom": 5.7, "centre_eV": -1.71, "lower_mark_eV": -3.2, "upper_mark_eV": -0.6}}, "shares_within_0.3_eV_of_the_valence_band_top_percent": {"F 2p": 72, "Bi 6s": 19, "Bi 6p": 7, "Sr 4d": 1, "the rest": 1}, "shares_within_0.3_eV_of_the_conduction_band_bottom_percent": {"Bi 6p": 65, "F 2p": 11, "Sr 4d": 8, "Bi 6s": 1, "the rest": 15}, "shares_of_the_highest_filled_state_percent": {"F 2p": 74, "Bi 6s": 19, "Bi 6p": 6, "the rest": 1}, "shares_of_the_lowest_empty_state_percent": {"Bi 6p": 66, "F 2p": 11, "Sr 4d": 9, "Bi 6s": 1, "the rest": 13}}, "structure": {"cell": {"a": 4.231, "b": 8.531, "c": 11.968}, "sites": [["Sr", "4c", 0.0194, 0.25, 0], ["Bi", "4d", 0.3783, 0.5637, 0.25], ["F", "4d", -0.0007, 0.722, 0.25], ["F", "8e", 0.0518, 0.0053, 0.6111], ["F", "8e", 0.4852, 0.7351, 0.1142]], "relaxed_in": "r²SCAN", "starting_structure": "a guess, made by putting other elements into another crystal's structure, and relaxing or resizing it with learned potentials"}, "ground_state": {"method": "r²SCAN", "program": "our DFT code", "energy_above_hull_meV_per_atom": 34, "magnetic_order": "none"}, "run_times": {"this_property": ["Our DFT code, r²SCAN single point with density of states, 2 runs (28 atoms, 54 k-points, 455-point k-mesh for the density of states): 34 to 40 s each on 16 vCPUs (AMD EPYC).", "Of these, the runs added for the analysis of the shells (methods run: r²SCAN) used 9.1 vCPU-minutes.", "Of these, the runs added for the analysis of the band edges (methods run: r²SCAN) used 11 vCPU-minutes.", "A calculation may also rest on runs that weren't added for it."]}}